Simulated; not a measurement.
{"formula": "MnGeF4", "space_group": "Pmn2_1", "property": "electric field gradients and quadrupole couplings", "method": {"name": "r²SCAN+U (U = 1.7 eV on Mn)", "program": "dft", "known_error": "In our tests on 74 crystals, none a known magnet or with a U, 83 quadrupole couplings lay typically 10% from the measured ones, but small ones can be far off, and in four salts with nearly degenerate d orbitals Fe's Mössbauer splittings were mostly 1.6 to 3 times too large."}, "notes": ["The gradients are for atoms at rest. Vzz is the tensor's principal value of largest size. A coupling is the size of eQVzz/h, for the isotope's tabulated quadrupole moment Q (Stone, IAEA, INDC(NDS)-0833, 2021). A site's number counts its element's sites in the structure's order.", "The gradients are those of the magnetic state, whose order, uneven filling of the orbitals or slight distortion can give a site a gradient or an asymmetry that the structure's symmetry forbids. Where it makes a site's atoms differ, the largest is given. An NQR line leaves out the hyperfine field of that order, which would split it.", "The remaining notes are on the crystal's structure and ground state.", "In our tests on five chlorides and bromides, the gap in r²SCAN with a U was up to 1.5 eV too narrow. We have tested no fluoride, whose gap may be several eV too narrow.", "r²SCAN+U can choose the wrong magnetic order, or give one to a crystal that really has none."], "caution": "The crystal's structure or ground state is in some doubt; see the notes after the results.", "values": {"sites": {"Mn": {"Vzz_1e21_V_per_m2": -4.85, "asymmetry": 0.69, "Vzz_axis": "towards a neighbouring F", "isotope": "55Mn", "quadrupole_coupling_size_MHz": 38.7, "highest_NQR_line_MHz": 10.8}, "Ge": {"Vzz_1e21_V_per_m2": -16.3, "asymmetry": 0.03, "isotope": "73Ge", "quadrupole_coupling_size_MHz": 77.1, "highest_NQR_line_MHz": 12.8}, "F1": {"Vzz_1e21_V_per_m2": 7.78, "asymmetry": 0.25}, "F2": {"Vzz_1e21_V_per_m2": 11.8, "asymmetry": 0.03}, "F3": {"Vzz_1e21_V_per_m2": 9.99, "asymmetry": 0.44}}}, "structure": {"cell": {"a": 6.591, "b": 3.902, "c": 6.924}, "sites": [["Mn", "2a", 0, 0.0186, 0], ["Ge", "2a", 0, 0.5593, 0.4868], ["F", "2a", 0, 0.5205, 0.1002], ["F", "2a", 0, 0.7882, 0.7256], ["F", "4b", 0.2031, 0.8641, 0.3994]], "relaxed_in": "r²SCAN+U (U = 1.7 eV on Mn)", "starting_structure": "a calculated one from the Alexandria database"}, "ground_state": {"method": "r²SCAN+U", "program": "dft", "energy_above_hull_meV_per_atom": 107, "magnetic_order": "antiferromagnetic"}, "notes_on_the_results": {"notes": ["By Löwdin's projections, Mn's d orbitals hold 5.17 electrons, and dxy + dx²−y² − (dxz + dyz)/2 − dz² is −0.02, with z along the axis of Vzz. These counts move charge from anions to cations, so they compare only between sites with like neighbours, and to about 0.03 electron. A positive imbalance makes Vzz more positive, but uneven p orbitals, which aren't counted, often outweigh it.", "The remaining notes are on the crystal's structure and ground state.", "The crystal's relaxation moved far from the starting structure."]}, "run_times": {"this_property": ["r²SCAN+U single point with electric field gradients (24 atoms, 5×5×5 k-mesh, spin-polarised): 41 s on 16 vCPUs (AMD EPYC).", "r²SCAN+U single point (24 atoms, 5×5×5 k-mesh, spin-polarised): 62 s on 16 vCPUs (AMD EPYC).", "Together these used 27 vCPU-minutes."]}}